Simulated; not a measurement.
{"material": "amorphous SiO₂/largely crystalline HfO₂ with an oxide layer of 75% Ta and 25% B", "family": "dipole layers between amorphous silica and largely crystalline hafnia", "design": {"dopant": "Ta", "codopant": "B", "share": 25}, "added_cations_1e14_per_cm2": {"B": 1.81, "Ta": 5.44}, "method": "Learned potentials made this structure. NEP89 quenched the two films, and PET-MAD relaxed them, and then, with every mass set to 25 u, melted the middle of the stack at 5000 K, held it at 3200 K for 4.5 ps, cooled it to 1400 K in 9 ps and then to 100 K, and relaxed it. r²SCAN at 500 eV (PAW, Γ point, dipole correction) then relaxed it for up to 12 steps, towards 0.12 eV/Å. Atoms tagged 0 stayed where the potentials put them, and those tagged 2 moved as one body. The undoped stacks' and crystalline oxides' values were calculated beforehand in the DFT code, with the same PAW files. A threshold shift is the vacuum step of a blank, which is the same stack with a layer of HfO₂, less this stack's.", "check_against_measurements": "This method missed its check: for six elements, differences between mean shifts were 0.32 V off, where 0.25 was allowed and predicting no change gives 0.44. That supports a large change's direction, and not its size. The other quantities are unchecked.", "limits": "There is no silicon channel, gate metal or fixed charge, and the layer was put at the interface by hand. The potentials have no explicit long-range electrostatics. PET-MAD's energies favour large dipoles more than r²SCAN's do, so it probably exaggerates differences between layers. The slab's free faces can set its gap. The melt's height is fixed by an assumed volume for each oxide, which the added thickness mostly repeats.", "note": "This is one small glass. Its step scatters from glass to glass by 0.6 to 1.2 V, depending on the layer, so only the mean of many is a prediction. A state's shares are as the DFT code divides it among the atoms, and another division would give other shares.", "zero_of_the_shifts": "The blank only adds HfO₂ to HfO₂, which should shift nothing, yet its vacuum step lies 0.26 ± 0.05 V from that of the stack with no layer, for an unknown cause. So the zero of these shifts is unsure by about that much, and those from the blank were mostly more negative than the measured ones. This layer's mean shift is negative from the blank and positive from the stack with no layer, so the calculation doesn't show which way it moves a threshold.", "threshold_shift_of_all_cells_V": {"mean": -0.189, "standard_error": 0.071, "cells": 127, "mean_from_the_stack_with_no_layer": 0.075}, "r2SCAN": {"vacuum_step_hafnia_less_silica_eV": -1.367, "slab_gap_eV": 4.04, "highest_filled_state_shares": {"O": 0.95, "Si": 0.0, "Hf": 0.04, "Ta": 0.0, "B": 0.0}, "lowest_empty_state_shares": {"O": 0.35, "Si": 0.0, "Hf": 0.09, "Ta": 0.56, "B": 0.0}, "threshold_shift_V": 0.593, "largest_force_left_eV_per_angstrom": 0.05, "dopants": {"B": {"effective_coordination_number": 3.49, "oxygen_bond_angstrom": 1.409, "share_of_its_oxygens_on_Si": 0.29, "share_of_its_oxygens_on_Hf": 0.43}, "Ta": {"effective_coordination_number": 4.87, "oxygen_bond_angstrom": 1.928, "share_of_its_oxygens_on_Si": 0.38, "share_of_its_oxygens_on_Hf": 0.35}}, "Si_O_Si_bridges": 40, "oxygens_on_one_Si": 16, "O_O_bonds": 0}, "structure_from_the_learned_potentials": {"cell_angstrom": [10.5, 10.5, 30.0], "elements": "O O O O O O Si O O O O Si O Si O O O O O O Si Si O O O Si O O Si Si O O Si O O O Si Si O O O Si O Si O Si O O O O O Si Si Si O O Si Si O Si O Si O Si O O O Si O O O Si O O O Hf O O O Hf Hf Hf O O O Hf Hf O O O O O O O O O O O Hf O O Hf O Hf O Hf O O Hf Hf O O Hf O O Hf Hf Hf O O O O O Hf Hf Hf O O O O O O Hf O O O Hf Hf O O Hf Hf O O Ta O B Ta Ta O Ta Ta O O O O O O O O Ta O O B O O O O O O", "tags": "10001101011011010100010001101011110100110100101110011000110110110010001012112222121121221212222111111221211221212112211222212111121221121112221211111111111111111111111111", "positions_angstrom": [[5.973, 4.461, 13.351], [0.661, 9.747, 8.41], [6.392, 0.08, 6.146], [7.056, 6.276, 8.035], [8.379, 3.856, 12.038], [6.757, 4.163, 9.896], [3.548, 4.322, 8.657], [5.269, 2.825, 16.307], [1.014, 5.761, 5.788], [0.942, 5.564, 10.588], [4.076, 9.148, 12.266], [2.032, 4.522, 6.086], [2.712, 6.825, 12.091], [6.905, 9.533, 10.132], [0.21, 8.219, 6.292], [8.542, 2.225, 9.753], [8.786, 9.761, 7.135], [3.474, 5.366, 9.899], [6.623, 9.384, 8.56], [3.448, 2.837, 9.305], [7.683, 5.137, 8.966], [2.65, 8.451, 11.905], [4.848, 4.446, 7.688], [6.923, 8.059, 6.21], [3.56, 4.6, 5.435], [10.274, 6.352, 9.789], [2.688, 4.103, 12.054], [0.083, 6.417, 8.199], [1.665, 9.972, 9.648], [8.781, 2.547, 8.16], [8.464, 10.023, 10.421], [9.82, 0.063, 18.047], [0.914, 0.349, 12.384], [2.221, 8.614, 10.339], [0.452, 0.403, 6.032], [7.439, 2.946, 14.572], [10.4, 6.648, 6.589], [6.131, 1.59, 6.713], [10.046, 7.83, 10.431], [7.111, 5.182, 16.295], [1.228, 3.154, 5.638], [2.823, 2.807, 13.034], [7.602, 1.926, 7.272], [0.953, 1.858, 6.598], [7.232, 8.03, 10.765], [5.069, 4.354, 6.081], [8.814, 5.695, 9.984], [5.832, 10.411, 10.957], [5.086, 0.557, 17.013], [2.431, 1.623, 7.208], [10.278, 2.245, 7.653], [7.168, 3.382, 13.054], [7.623, 3.075, 10.781], [3.51, 1.493, 8.4], [5.62, 2.829, 5.761], [5.017, 1.381, 7.866], [8.774, 8.55, 11.117], [3.882, 0.124, 16.003], [8.871, 6.285, 6.102], [2.461, 5.469, 11.186], [0.87, 0.35, 10.756], [7.275, 6.494, 6.444], [7.262, 3.664, 19.773], [6.338, 7.968, 17.5], [2.263, 4.556, 7.698], [8.531, 4.134, 8.028], [6.664, 2.275, 11.88], [10.399, 9.663, 6.965], [6.222, 5.468, 5.689], [3.064, 0.186, 9.209], [10.0, 0.476, 13.155], [7.186, 9.444, 7.025], [7.653, 7.019, 17.936], [4.071, 10.267, 24.553], [5.445, 8.088, 18.856], [9.095, 8.836, 17.094], [9.308, 2.62, 22.552], [7.567, 7.827, 24.508], [7.573, 10.269, 24.556], [5.818, 3.868, 24.136], [2.156, 7.912, 20.467], [7.57, 1.209, 23.031], [8.223, 9.124, 20.027], [6.875, 10.415, 13.548], [4.069, 2.574, 24.503], [1.346, 0.347, 17.173], [4.074, 6.454, 23.03], [9.32, 0.09, 22.742], [2.638, 3.468, 14.535], [4.068, 5.017, 24.561], [0.586, 6.59, 20.975], [2.314, 2.614, 22.55], [0.574, 5.014, 24.565], [9.315, 7.868, 22.55], [5.822, 0.091, 22.738], [7.845, 1.36, 20.973], [3.487, 9.312, 20.255], [9.049, 5.338, 19.537], [2.22, 2.546, 20.427], [7.49, 6.918, 20.934], [9.404, 2.065, 19.109], [5.823, 9.119, 24.128], [5.816, 2.617, 22.548], [3.859, 5.394, 19.2], [7.568, 5.019, 24.565], [9.566, 0.187, 20.154], [4.029, 1.388, 20.899], [0.564, 2.572, 24.506], [9.317, 3.869, 24.14], [6.299, 8.595, 20.555], [5.822, 5.338, 22.746], [0.366, 9.072, 20.246], [7.57, 6.457, 23.036], [10.151, 7.46, 18.169], [4.505, 5.504, 15.425], [2.324, 9.116, 24.128], [0.574, 6.451, 23.033], [4.119, 0.158, 19.004], [7.103, 1.731, 17.437], [2.33, 7.863, 22.544], [7.563, 2.576, 24.508], [4.077, 7.825, 24.501], [9.322, 5.342, 22.753], [9.411, 7.34, 20.17], [4.07, 1.205, 23.028], [9.329, 3.48, 20.513], [0.731, 3.836, 20.293], [5.948, 0.045, 19.914], [0.531, 1.285, 20.999], [0.579, 7.822, 24.5], [3.844, 6.606, 20.842], [2.322, 5.336, 22.743], [9.321, 9.12, 24.133], [3.15, 9.716, 17.234], [5.376, 7.528, 16.293], [0.572, 10.263, 24.559], [6.004, 2.121, 20.394], [1.404, 7.169, 16.945], [2.249, 1.161, 18.825], [2.318, 0.088, 22.739], [0.569, 1.204, 23.033], [2.32, 3.868, 24.136], [2.398, 6.87, 18.651], [5.823, 7.866, 22.544], [1.807, 3.692, 16.237], [2.634, 1.176, 15.852], [5.651, 1.871, 17.32], [8.908, 1.913, 17.192], [7.556, 5.024, 18.263], [5.069, 2.169, 18.617], [5.122, 0.161, 12.765], [5.939, 4.235, 15.294], [8.856, 8.484, 15.18], [8.971, 8.656, 12.693], [0.508, 2.317, 16.731], [1.608, 9.4, 12.772], [8.771, 3.786, 17.321], [4.443, 10.206, 14.579], [3.043, 7.274, 15.863], [4.177, 1.844, 12.852], [8.648, 9.98, 14.069], [0.919, 5.31, 16.171], [0.71, 9.038, 16.452], [4.299, 6.787, 15.841], [7.151, 9.309, 17.185], [3.707, 3.876, 20.344], [5.678, 5.269, 18.504], [9.002, 0.595, 15.698], [1.659, 1.721, 12.803], [2.859, 4.13, 17.655]]}, "structure_after_r2SCAN": {"cell_angstrom": [10.5, 10.5, 30.0], "elements": "O O O O O O Si O O O O Si O Si O O O O O O Si Si O O O Si O O Si Si O O Si O O O Si Si O O O Si O Si O Si O O O O O Si Si Si O O Si Si O Si O Si O Si O O O Si O O O Si O O O Hf O O O Hf Hf Hf O O O Hf Hf O O O O O O O O O O O Hf O O Hf O Hf O Hf O O Hf Hf O O Hf O O Hf Hf Hf O O O O O Hf Hf Hf O O O O O O Hf O O O Hf Hf O O Hf Hf O O Ta O B Ta Ta O Ta Ta O O O O O O O O Ta O O B O O O O O O", "tags": "10001101011011010100010001101011110100110100101110011000110110110010001012112222121121221212222111111221211221212112211222212111121221121112221211111111111111111111111111", "positions_angstrom": [[6.1, 4.389, 13.338], [0.661, 9.747, 8.41], [6.392, 0.08, 6.146], [7.056, 6.276, 8.035], [8.459, 3.783, 12.024], [6.782, 4.144, 9.908], [3.548, 4.322, 8.657], [5.375, 2.736, 16.296], [1.014, 5.761, 5.788], [0.936, 5.51, 10.564], [4.096, 9.062, 12.215], [2.032, 4.522, 6.086], [2.688, 6.766, 12.078], [6.912, 9.486, 10.128], [0.21, 8.219, 6.292], [8.557, 2.193, 9.737], [8.786, 9.761, 7.135], [3.482, 5.362, 9.899], [6.623, 9.384, 8.56], [3.448, 2.837, 9.305], [7.683, 5.137, 8.966], [2.656, 8.388, 11.875], [4.848, 4.446, 7.688], [6.923, 8.059, 6.21], [3.56, 4.6, 5.435], [10.28, 6.325, 9.782], [2.657, 4.023, 12.002], [0.083, 6.417, 8.199], [1.675, 9.949, 9.64], [8.781, 2.547, 8.16], [8.46, 9.967, 10.456], [9.878, -0.055, 18.033], [0.913, 0.271, 12.39], [2.234, 8.58, 10.311], [0.452, 0.403, 6.032], [7.524, 2.816, 14.563], [10.4, 6.648, 6.589], [6.131, 1.59, 6.713], [10.063, 7.804, 10.417], [7.174, 5.119, 16.244], [1.228, 3.154, 5.638], [2.822, 2.733, 12.989], [7.602, 1.926, 7.272], [0.953, 1.858, 6.598], [7.225, 7.966, 10.72], [5.069, 4.354, 6.081], [8.815, 5.684, 9.987], [5.83, 10.362, 10.933], [5.113, 0.453, 16.951], [2.431, 1.623, 7.208], [10.278, 2.245, 7.653], [7.276, 3.287, 13.055], [7.656, 3.045, 10.773], [3.51, 1.493, 8.4], [5.62, 2.829, 5.761], [5.017, 1.381, 7.866], [8.763, 8.471, 11.101], [3.887, 0.066, 15.96], [8.871, 6.285, 6.102], [2.449, 5.413, 11.171], [0.879, 0.302, 10.767], [7.275, 6.494, 6.444], [7.292, 3.545, 19.72], [6.357, 7.864, 17.447], [2.263, 4.556, 7.698], [8.531, 4.134, 8.028], [6.724, 2.218, 11.87], [10.399, 9.663, 6.965], [6.222, 5.468, 5.689], [3.064, 0.186, 9.209], [9.99, 0.337, 13.153], [7.186, 9.444, 7.025], [7.658, 6.917, 17.916], [4.102, 10.165, 24.502], [5.455, 7.996, 18.795], [9.112, 8.753, 17.026], [9.338, 2.518, 22.5], [7.598, 7.725, 24.456], [7.604, 10.167, 24.504], [5.849, 3.766, 24.084], [2.181, 7.79, 20.412], [7.601, 1.107, 22.979], [8.246, 9.016, 19.98], [6.861, 10.293, 13.523], [4.1, 2.472, 24.451], [1.352, 0.231, 17.127], [4.104, 6.352, 22.978], [9.351, -0.012, 22.69], [2.714, 3.402, 14.483], [4.099, 4.915, 24.51], [0.606, 6.474, 20.923], [2.344, 2.512, 22.499], [0.604, 4.912, 24.514], [9.346, 7.766, 22.498], [5.853, -0.011, 22.687], [7.877, 1.251, 20.924], [3.491, 9.201, 20.188], [9.08, 5.224, 19.478], [2.245, 2.424, 20.37], [7.516, 6.795, 20.876], [9.431, 1.948, 19.078], [5.854, 9.017, 24.076], [5.847, 2.515, 22.496], [3.868, 5.276, 19.139], [7.599, 4.916, 24.514], [9.598, 0.066, 20.122], [4.056, 1.278, 20.843], [0.594, 2.47, 24.454], [9.348, 3.766, 24.088], [6.325, 8.469, 20.498], [5.853, 5.236, 22.694], [0.399, 8.949, 20.191], [7.601, 6.355, 22.984], [10.163, 7.354, 18.109], [4.559, 5.397, 15.382], [2.355, 9.014, 24.077], [0.605, 6.349, 22.981], [4.142, 0.041, 18.947], [7.149, 1.556, 17.42], [2.36, 7.761, 22.492], [7.594, 2.473, 24.457], [4.108, 7.722, 24.45], [9.352, 5.24, 22.702], [9.442, 7.224, 20.099], [4.101, 1.103, 22.976], [9.354, 3.38, 20.468], [0.752, 3.707, 20.225], [5.965, -0.085, 19.883], [0.565, 1.167, 20.954], [0.61, 7.72, 24.448], [3.884, 6.498, 20.783], [2.353, 5.234, 22.691], [9.352, 9.018, 24.082], [3.156, 9.632, 17.159], [5.401, 7.436, 16.233], [0.602, 10.161, 24.507], [6.037, 1.991, 20.34], [1.399, 7.014, 16.888], [2.261, 1.038, 18.778], [2.349, -0.014, 22.688], [0.6, 1.102, 22.981], [2.35, 3.765, 24.084], [2.391, 6.738, 18.599], [5.854, 7.764, 22.492], [1.853, 3.53, 16.184], [2.662, 1.156, 15.856], [5.707, 1.749, 17.283], [8.948, 1.779, 17.179], [7.575, 4.915, 18.22], [5.108, 2.039, 18.576], [5.117, 0.088, 12.727], [6.006, 4.151, 15.265], [8.844, 8.31, 15.141], [8.943, 8.499, 12.678], [0.496, 2.191, 16.667], [1.623, 9.326, 12.76], [8.757, 3.645, 17.294], [4.396, 10.15, 14.522], [3.063, 7.134, 15.851], [4.17, 1.776, 12.766], [8.633, 9.821, 14.044], [0.946, 5.141, 16.124], [0.742, 8.91, 16.398], [4.33, 6.673, 15.806], [7.168, 9.202, 17.125], [3.718, 3.77, 20.286], [5.691, 5.154, 18.444], [9.043, 0.361, 15.722], [1.64, 1.644, 12.84], [2.884, 3.979, 17.613]]}, "run_times": ["melt and quench of 2 cells with the learned potential PET-MAD, 64 runs (170 atoms): 2,229 to 7,857 s each on 4 vCPUs (AMD EPYC, Intel Xeon).", "r²SCAN relaxation, 128 runs (170 atoms): 117 to 1,176 s each on 16 vCPUs (AMD EPYC, Intel Xeon).", "HSE06 single point, 4 runs (170 atoms): 427 to 1,407 s each on 16 vCPUs (AMD EPYC, Intel Xeon)."]}